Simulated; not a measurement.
{"formula": "MgAlON", "space_group": "Pca2_1", "property": "Seebeck coefficient against doping and temperature", "of": {"carriers": "holes"}, "method": {"name": "Boltzmann equation at a constant relaxation time, on HSE06's bands with spin–orbit coupling, as our own script fitted them to its levels and r²SCAN's", "program": "The DFT code and BoltzTraP2 26.3.1", "known_error": "In our only tests with gaps over 1 eV in r²SCAN, on three oxides and TiCoSb, whose gaps reach 2.2 eV, it fell short of all 14 measured coefficients, typically by a third."}, "notes": ["BoltzTraP2 interpolated the bands from 166 k-points that symmetry leaves distinct, and misses further points near the edges by about 1 meV.", "Each mass is that of one parabolic band with as many holes and the same conductivity or Seebeck coefficient.", "While one sign of carrier conducts, the coefficient depends on how the relaxation time changes with energy, and not on its length. The second set of values has scattering in proportion to the density of states, which in doped crystals missed measurements by more, nearly always falling short, and sometimes had the wrong sign.", "The highest power factor is sought among the dopings of 10¹⁷ to 10²¹ per cm³ that give the coefficient the carriers' own sign, and leave the Fermi level within 0.5 eV of the gap.", "Doping only moves the Fermi level in the static crystal's bands, which is crude at 10²¹ per cm³. Phonon drag and polarons are left out, and whether the crystal can be so doped or so heated isn't calculated.", "The remaining notes are on the crystal's structure and ground state.", "The gap in r²SCAN is typically 20 to 30% too narrow, by our tests."], "caution": "Some of these results are doubtful; see the notes after them.", "structure": {"cell": {"a": 5.525, "b": 6.355, "c": 5.062}, "sites": [["Mg", "4a", 0.0829, 0.1343, 0], ["Al", "4a", 0.0867, 0.6143, 0.0067], ["O", "4a", 0.067, 0.1382, 0.6016], ["N", "4a", 0.0975, 0.6105, 0.6374]], "relaxed_in": "r²SCAN", "starting_structure": "a calculated one from the Open Quantum Materials Database"}, "values": {"net_doping_per_cm3": [1e+18, 1e+19, 1e+20, 1e+21], "seebeck_coefficient_microvolt_per_K": {"300 K": [630, 432, 234, 57], "600 K": [691, 492, 294, 105], "900 K": [733, 535, 337, 147]}, "seebeck_coefficient_with_scattering_by_density_of_states_microvolt_per_K": {"300 K": [617, 419, 221, 41], "600 K": [671, 472, 274, 77], "900 K": [702, 503, 305, 106]}, "seebeck_coefficient_by_axis_microvolt_per_K": {"a": {"300 K": [638, 439, 242, 69], "600 K": [708, 510, 312, 128], "900 K": [760, 562, 364, 179]}, "b": {"300 K": [704, 505, 302, 92], "600 K": [767, 569, 370, 181], "900 K": [877, 682, 485, 308]}, "c": {"300 K": [628, 430, 232, 53], "600 K": [686, 487, 289, 97], "900 K": [724, 525, 327, 135]}}, "conductivity_over_relaxation_time_1e18_per_ohm_m_s": {"300 K": [0.017, 0.17, 1.7, 14], "600 K": [0.015, 0.15, 1.5, 12], "900 K": [0.012, 0.12, 1.2, 11]}, "conductivity_over_relaxation_time_by_axis_1e18_per_ohm_m_s": {"a": {"300 K": [0.01, 0.1, 1.0, 9.2], "600 K": [0.0095, 0.095, 0.94, 8.9], "900 K": [0.0088, 0.087, 0.87, 8.2]}, "b": {"300 K": [7.9e-05, 0.0008, 0.0087, 0.14], "600 K": [0.00012, 0.0012, 0.012, 0.15], "900 K": [0.00016, 0.0016, 0.017, 0.2]}, "c": {"300 K": [0.042, 0.42, 4.1, 33], "600 K": [0.035, 0.35, 3.5, 28], "900 K": [0.028, 0.28, 2.8, 23]}}, "fermi_level_below_the_valence_band_top_eV": {"300 K": [-0.14, -0.08, -0.01, 0.11], "600 K": [-0.32, -0.2, -0.07, 0.09], "900 K": [-0.52, -0.34, -0.16, 0.06]}, "conductivity_mass_in_electron_masses": {"300 K": [1.6, 1.6, 1.6, 2.0], "600 K": [1.9, 1.9, 1.9, 2.3], "900 K": [2.3, 2.3, 2.3, 2.7]}, "seebeck_mass_in_electron_masses": {"300 K": [2.9, 2.9, 2.8, 1.9], "600 K": [2.3, 2.3, 2.3, 1.9], "900 K": [2.1, 2.1, 2.1, 2.0]}, "highest_power_factor_over_relaxation_time_1e10_W_per_m_K2_s": {"300 K": 10, "600 K": 17, "900 K": 24}, "doping_at_that_power_factor_per_cm3": {"300 K": 2e+20, "600 K": 4e+20, "900 K": 7e+20}, "seebeck_coefficient_at_that_power_factor_microvolt_per_K": {"300 K": 172, "600 K": 177, "900 K": 180}, "gap_of_these_bands_eV": 4.33}, "ground_state": {"method": "r²SCAN", "program": "dft", "energy_above_hull_meV_per_atom": 85, "magnetic_order": "none"}, "notes_on_the_results": {"notes": ["The bands are r²SCAN's, corrected by a fit to HSE06's own levels at 46 k-points. Near the edges the fit misses a point that is left out of it by about 1 meV, on average.", "The bands have a gap of 4.33 eV, against a gap of 3.57 eV in r²SCAN with spin–orbit coupling.", "Within 0.3 eV of their top, the valence bands have maxima at Γ (one valley).", "The values without an axis are for grains of all orientations side by side. It can conduct under 5% as well along b as it does at best, so the coefficient there is of little use."]}, "run_times": {"this_property": ["r²SCAN+SOC single point with band energies, 5 runs (16 atoms, 48 k-points): from 6 s (bands at 5 k-points) to 19 s (bands at 54 k-points) on 16 vCPUs (AMD EPYC), summing to 66 s.", "Gaussian-process model of a hybrid's correction to the bands, 3 runs: 1 to 2 s each on 4 vCPUs (Intel Xeon), summing to 5 s.", "HSE06+SOC single point with band energies, 2 runs (16 atoms, 24 k-points, light settings): 91 s (bands at 20 k-points) and 1.7 min (bands at 16 k-points) on 16 vCPUs (AMD EPYC).", "BoltzTraP2, band interpolation and Boltzmann transport (16 atoms, 14 bands, 166 irreducible k-points): 8 s on 4 vCPUs (Intel Xeon).", "BoltzTraP2, band interpolation and search for valleys (16 atoms, 14 bands, 166 irreducible k-points): 3 s on 4 vCPUs (Intel Xeon).", "Together these used 70 vCPU-minutes."]}}